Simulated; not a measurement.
{"material": "amorphous SiO₂/largely crystalline HfO₂ with an oxide layer of V, at 10.9×10¹⁴ cations/cm²", "family": "thinner and thicker dipole layers between amorphous silica and largely crystalline hafnia", "design": {"dopant": "V", "codopant": null, "share": 50, "cations": 12}, "added_cations_1e14_per_cm2": {"V": 10.88}, "method": "Learned potentials made this structure. NEP89 quenched the two films, and PET-MAD relaxed them, and then, with every mass set to 25 u, melted the middle of the stack at 5000 K, held it at 3200 K for 4.5 ps, cooled it to 1400 K in 9 ps and then to 100 K, and relaxed it. r²SCAN at 500 eV (PAW, Γ point, dipole correction) then relaxed it for up to 12 steps, towards 0.12 eV/Å. Atoms tagged 0 stayed where the potentials put them, and those tagged 2 moved as one body. The undoped stacks' and crystalline oxides' values were calculated beforehand in the DFT code, with the same PAW files. A threshold shift is the vacuum step of a blank, which is the same stack with a layer of HfO₂, less this stack's. Each film's order is measured by the strongest Bragg peak of its outermost 12 cations, which is 1 in a perfect crystal. With only that many atoms, even a glass has a sizeable peak by chance. They are mostly atoms that are held during the melt, so either film can be less ordered nearer the layer. A cell counts only if a chain of bonds to oxygen joins the silica to the hafnia. By our own rule, a bond is within 1.25 times the sum of two covalent radii, or 3.1 Å for Ag, Cd, Hg, Tl, Pb, Bi and Po. This test wasn't applied to the blank's cells, or to those of the check against measurements. The blank's layer has as many cations as this one. What HSE06 adds to the blank is taken from a blank with eight.", "check_against_measurements": "At this dose the method failed its check. With La, Al and Y, mean shifts from the blank were 0.37 V off, where predicting no shift gives 0.29, though the three came out in the measured order. From the stack with no layer, which wasn't the check's zero, they were 0.20 V off. The measured values were interpolated or scaled from other doses, and the other elements and quantities are unchecked at this one. No measured shift was compared for V.", "limits": "There is no silicon channel, gate metal or fixed charge, and the layer was put at the interface by hand. The potentials have no explicit long-range electrostatics. PET-MAD's energies favour large dipoles more than r²SCAN's do, so it probably exaggerates differences between layers. The slab's free faces can set its gap. The melt's height is fixed by an assumed volume for each oxide, which the added thickness mostly repeats.", "zero_of_the_shifts": "The blank only adds HfO₂ to HfO₂, which should shift nothing, yet its vacuum step lies 0.41 ± 0.05 V from that of the stack with no layer, for an unknown cause. So the zero of these shifts is unsure by about that much, and those from the blank were mostly more negative than the measured ones.", "threshold_shift_of_all_cells_V": {"mean": -0.652, "standard_error": 0.079, "cells": 111, "mean_from_the_stack_with_no_layer": -0.259}, "r2SCAN": {"vacuum_step_hafnia_less_silica_eV": -3.236, "slab_gap_eV": 0.516, "highest_filled_state_shares": {"O": 0.95, "Si": 0.05, "Hf": 0.0, "V": 0.0}, "lowest_empty_state_shares": {"O": 0.21, "Si": 0.0, "Hf": 0.0, "V": 0.79}, "threshold_shift_V": 1.766, "largest_force_left_eV_per_angstrom": 0.1, "dopants": {"V": {"effective_coordination_number": 3.91, "oxygen_bond_angstrom": 1.721, "share_of_its_oxygens_on_Si": 0.24, "share_of_its_oxygens_on_Hf": 0.56}}, "strongest_Bragg_peak_of_the_outermost": {"Hf": 1.0, "Si": 0.65}, "fewest_bonds_to_cut_to_part_the_films": 5, "Si_O_Si_bridges": 43, "oxygens_on_one_Si": 11, "O_O_bonds": 0}, "structure_from_the_learned_potentials": {"cell_angstrom": [10.5, 10.5, 32.0], "elements": "O O O O O Si Si O Si Si Si O Si Si O O O Si O Si Si O O Si Si Si O O O O O Si O O O O O O O O Si O O O Si O O O O O O O O Si O O O Si Si O Si Si Si O Si O Si O O O O O Hf O O O Hf O Hf O O O O O O O Hf O O O Hf Hf O O O O Hf O O O O O O Hf Hf O Hf O Hf O O Hf O O Hf Hf O O Hf O Hf O Hf O Hf O Hf O O Hf O Hf O O Hf O O O O O O O Hf Hf V O O O O O O O O O V O O O V O V O O V O O O O O O O V O O V V V V O O O V V O O O", "tags": "101011000000111100101101001100010011001110100001010111001011010010110110211222221212112212212221212111111112222111222112211211122212121221211211111111111111111111111111111111111111111111", "positions_angstrom": [[9.599, 0.467, 17.177], [6.463, 9.793, 5.38], [7.977, 5.564, 12.524], [7.145, 3.904, 5.761], [6.866, 3.415, 11.491], [9.369, 0.807, 9.156], [5.062, 9.721, 6.218], [4.737, 3.018, 6.304], [2.286, 0.317, 6.298], [1.471, 7.931, 7.567], [6.609, 5.971, 8.654], [3.157, 4.156, 8.034], [3.251, 6.477, 11.178], [9.08, 6.275, 13.437], [1.388, 8.333, 9.173], [2.048, 6.797, 12.216], [5.326, 6.929, 8.279], [5.747, 4.28, 6.496], [4.104, 7.781, 10.761], [3.699, 2.698, 7.494], [1.22, 9.745, 10.03], [4.458, 2.163, 11.368], [3.79, 0.089, 5.662], [5.754, 2.478, 12.218], [8.681, 3.822, 6.329], [6.807, 9.943, 8.648], [10.125, 10.104, 9.907], [2.279, 3.816, 13.529], [4.597, 8.189, 6.109], [6.177, 4.528, 8.047], [0.676, 4.201, 8.673], [3.591, 1.476, 10.052], [8.748, 3.639, 7.949], [8.982, 10.395, 5.441], [1.394, 9.387, 11.635], [6.771, 5.795, 10.24], [1.889, 9.407, 7.01], [8.011, 6.479, 7.933], [9.782, 2.193, 9.863], [7.734, 0.671, 9.191], [2.198, 4.169, 9.323], [4.516, 2.015, 8.713], [7.052, 9.463, 14.456], [9.978, 0.842, 7.657], [9.97, 1.032, 6.042], [5.452, 10.163, 7.758], [8.366, 7.775, 5.618], [2.486, 2.85, 10.175], [2.732, 6.909, 7.315], [2.17, 0.496, 9.708], [0.962, 0.732, 5.434], [4.376, 10.484, 10.365], [5.428, 9.268, 12.437], [4.605, 0.666, 16.206], [9.45, 2.54, 5.682], [2.49, 1.681, 7.172], [8.895, 6.809, 18.924], [7.912, 9.303, 5.959], [5.039, 9.139, 10.849], [6.392, 9.0, 9.92], [9.066, 6.73, 6.673], [7.662, 4.785, 11.15], [4.341, 6.862, 6.969], [4.889, 5.607, 6.064], [5.926, 10.303, 13.561], [9.337, 5.275, 5.991], [9.739, 3.669, 9.221], [2.945, 9.234, 19.33], [0.046, 7.358, 7.003], [2.57, 5.588, 10.035], [7.803, 1.756, 18.675], [7.828, 9.237, 7.593], [9.65, 9.437, 25.08], [1.629, 5.732, 22.394], [8.974, 4.754, 20.659], [0.262, 0.687, 24.8], [6.981, 7.686, 26.171], [5.83, 2.437, 26.61], [4.39, 2.435, 25.09], [3.022, 9.428, 26.552], [6.922, 6.107, 22.604], [0.578, 5.937, 26.616], [0.839, 5.444, 19.47], [5.83, 5.94, 26.61], [6.487, 4.014, 21.258], [4.0, 4.209, 20.983], [6.982, 4.187, 26.176], [3.02, 5.931, 26.564], [9.45, 9.511, 22.983], [0.263, 4.185, 24.803], [9.647, 2.437, 25.082], [2.87, 7.582, 22.479], [2.985, 0.685, 24.605], [5.51, 4.185, 24.794], [3.021, 2.427, 26.569], [4.061, 9.303, 22.701], [9.648, 5.937, 25.079], [1.593, 2.496, 22.333], [0.578, 2.434, 26.62], [6.645, 1.946, 22.537], [4.82, 4.875, 17.209], [3.394, 10.258, 16.785], [6.51, 7.922, 20.808], [0.592, 4.024, 18.191], [8.118, 4.189, 22.509], [9.869, 7.502, 12.768], [9.725, 0.892, 19.193], [5.512, 7.683, 24.784], [4.393, 5.933, 25.089], [2.988, 7.673, 24.604], [8.269, 2.44, 26.548], [7.788, 7.993, 22.471], [0.784, 8.819, 17.315], [4.171, 5.937, 22.97], [1.73, 7.682, 26.189], [1.728, 4.182, 26.196], [8.238, 4.187, 24.591], [1.533, 9.518, 22.864], [5.471, 5.876, 21.227], [8.238, 0.691, 24.591], [6.979, 0.687, 26.173], [9.489, 5.714, 22.934], [2.598, 0.83, 22.553], [8.269, 9.437, 26.54], [2.754, 4.088, 22.534], [9.388, 7.844, 21.248], [5.176, 2.426, 21.09], [2.985, 4.174, 24.612], [0.579, 9.434, 26.617], [4.395, 9.433, 25.082], [7.001, 9.829, 22.666], [1.73, 0.683, 26.191], [3.691, 0.789, 20.932], [0.266, 7.687, 24.795], [0.08, 6.127, 21.156], [5.83, 9.437, 26.603], [8.27, 5.941, 26.543], [8.599, 0.878, 21.06], [8.24, 7.685, 24.588], [9.137, 2.47, 23.005], [0.378, 10.382, 20.65], [5.508, 0.687, 24.788], [7.068, 7.913, 18.692], [4.634, 9.393, 20.512], [6.782, 0.454, 18.666], [3.553, 7.255, 16.929], [6.574, 5.808, 19.273], [8.953, 4.413, 17.871], [4.156, 2.241, 16.344], [1.657, 8.468, 14.21], [4.816, 0.252, 14.664], [10.156, 5.224, 14.01], [8.125, 8.53, 16.806], [10.451, 2.506, 14.174], [7.036, 7.953, 15.341], [9.079, 4.58, 10.392], [1.346, 0.633, 18.405], [5.497, 7.437, 14.811], [0.22, 9.168, 21.75], [6.0, 0.545, 17.044], [4.701, 6.422, 16.262], [10.44, 2.647, 19.355], [8.048, 9.768, 19.024], [7.937, 0.856, 22.58], [1.287, 7.828, 21.134], [5.157, 3.36, 13.528], [5.54, 9.149, 18.72], [4.195, 5.454, 12.084], [8.167, 6.855, 14.684], [9.894, 9.54, 14.976], [5.071, 2.724, 18.961], [1.069, 8.124, 12.786], [6.283, 7.081, 16.957], [3.903, 5.471, 14.843], [9.735, 9.401, 16.533], [2.147, 9.785, 17.942], [3.853, 4.494, 13.482], [4.154, 3.351, 17.715], [2.598, 3.53, 18.265], [5.975, 0.623, 20.212], [0.895, 3.998, 16.172], [0.683, 3.861, 14.48], [8.265, 5.278, 19.123], [6.476, 1.164, 12.869], [4.109, 2.395, 22.946], [4.032, 7.374, 20.854]]}, "structure_after_r2SCAN": {"cell_angstrom": [10.5, 10.5, 32.0], "elements": "O O O O O Si Si O Si Si Si O Si Si O O O Si O Si Si O O Si Si Si O O O O O Si O O O O O O O O Si O O O Si O O O O O O O O Si O O O Si Si O Si Si Si O Si O Si O O O O O Hf O O O Hf O Hf O O O O O O O Hf O O O Hf Hf O O O O Hf O O O O O O Hf Hf O Hf O Hf O O Hf O O Hf Hf O O Hf O Hf O Hf O Hf O Hf O O Hf O Hf O O Hf O O O O O O O Hf Hf V O O O O O O O O O V O O O V O V O O V O O O O O O O V O O V V V V O O O V V O O O", "tags": "101011000000111100101101001100010011001110100001010111001011010010110110211222221212112212212221212111111112222111222112211211122212121221211211111111111111111111111111111111111111111111", "positions_angstrom": [[9.698, 0.751, 17.145], [6.463, 9.793, 5.38], [8.032, 5.668, 12.508], [7.145, 3.904, 5.761], [6.955, 3.477, 11.493], [9.371, 0.822, 9.156], [5.062, 9.721, 6.218], [4.737, 3.018, 6.304], [2.286, 0.317, 6.298], [1.471, 7.931, 7.567], [6.609, 5.971, 8.654], [3.157, 4.156, 8.034], [3.287, 6.484, 11.159], [9.198, 6.383, 13.334], [1.395, 8.349, 9.172], [2.169, 6.852, 12.272], [5.326, 6.929, 8.279], [5.747, 4.28, 6.496], [4.144, 7.787, 10.763], [3.699, 2.698, 7.494], [1.247, 9.782, 9.989], [4.529, 2.223, 11.328], [3.79, 0.089, 5.662], [5.838, 2.515, 12.155], [8.681, 3.822, 6.329], [6.807, 9.943, 8.648], [10.151, 10.136, 9.921], [2.394, 3.832, 13.568], [4.597, 8.189, 6.109], [6.177, 4.528, 8.047], [0.676, 4.201, 8.673], [3.601, 1.502, 10.046], [8.748, 3.639, 7.949], [8.982, 10.395, 5.441], [1.506, 9.455, 11.599], [6.782, 5.831, 10.243], [1.889, 9.407, 7.01], [8.011, 6.479, 7.933], [9.763, 2.212, 9.877], [7.738, 0.671, 9.194], [2.195, 4.174, 9.318], [4.516, 2.015, 8.713], [7.176, 9.562, 14.381], [9.978, 0.842, 7.657], [9.97, 1.032, 6.042], [5.452, 10.163, 7.758], [8.366, 7.775, 5.618], [2.501, 2.874, 10.2], [2.732, 6.909, 7.315], [2.192, 0.524, 9.641], [0.962, 0.732, 5.434], [4.344, 10.504, 10.44], [5.443, 9.298, 12.464], [4.736, 0.897, 16.155], [9.45, 2.54, 5.682], [2.49, 1.681, 7.172], [8.99, 7.114, 18.915], [7.912, 9.303, 5.959], [5.048, 9.164, 10.868], [6.392, 9.03, 9.94], [9.066, 6.73, 6.673], [7.716, 4.859, 11.138], [4.341, 6.862, 6.969], [4.889, 5.607, 6.064], [6.009, 10.372, 13.509], [9.337, 5.275, 5.991], [9.738, 3.68, 9.215], [3.027, 9.512, 19.316], [0.046, 7.358, 7.003], [2.551, 5.6, 10.048], [7.922, 2.066, 18.65], [7.828, 9.237, 7.593], [9.757, 9.731, 25.047], [1.753, 6.006, 22.344], [9.088, 5.049, 20.634], [0.37, 0.981, 24.768], [7.089, 7.981, 26.138], [5.937, 2.731, 26.577], [4.498, 2.729, 25.058], [3.129, 9.723, 26.52], [7.035, 6.395, 22.559], [0.685, 6.232, 26.583], [0.931, 5.75, 19.416], [5.938, 6.234, 26.577], [6.615, 4.301, 21.196], [4.128, 4.494, 20.944], [7.09, 4.482, 26.143], [3.128, 6.226, 26.531], [9.568, 9.802, 22.947], [0.371, 4.479, 24.771], [9.755, 2.731, 25.05], [2.997, 7.86, 22.442], [3.092, 0.98, 24.572], [5.618, 4.479, 24.762], [3.129, 2.722, 26.536], [4.17, 9.597, 22.664], [9.756, 6.231, 25.046], [1.718, 2.782, 22.292], [0.686, 2.728, 26.587], [6.744, 2.234, 22.486], [4.984, 5.099, 17.175], [3.527, 10.521, 16.787], [6.636, 8.241, 20.774], [0.704, 4.321, 18.138], [8.227, 4.495, 22.469], [9.944, 7.61, 12.618], [9.846, 1.179, 19.139], [5.619, 7.977, 24.752], [4.5, 6.227, 25.057], [3.095, 7.967, 24.572], [8.376, 2.735, 26.515], [7.905, 8.29, 22.421], [0.899, 9.116, 17.274], [4.288, 6.223, 22.939], [1.838, 7.976, 26.157], [1.836, 4.476, 26.163], [8.345, 4.481, 24.558], [1.638, 9.836, 22.834], [5.591, 6.16, 21.179], [8.345, 0.985, 24.558], [7.086, 0.982, 26.141], [9.609, 6.006, 22.902], [2.728, 1.122, 22.515], [8.377, 9.732, 26.508], [2.88, 4.37, 22.497], [9.514, 8.14, 21.214], [5.292, 2.712, 21.037], [3.093, 4.469, 24.579], [0.687, 9.729, 26.584], [4.502, 9.728, 25.049], [7.133, 10.125, 22.668], [1.838, 0.977, 26.159], [3.811, 1.081, 20.891], [0.373, 7.982, 24.763], [0.206, 6.421, 21.116], [5.938, 9.731, 26.571], [8.377, 6.235, 26.51], [8.71, 1.152, 21.024], [8.348, 7.979, 24.556], [9.232, 2.758, 22.97], [0.468, 10.632, 20.578], [5.616, 0.981, 24.756], [7.169, 8.21, 18.6], [4.746, 9.675, 20.455], [6.896, 0.77, 18.625], [3.698, 7.474, 16.644], [6.673, 6.115, 19.235], [9.052, 4.72, 17.851], [4.282, 2.475, 16.279], [1.61, 8.575, 14.191], [4.956, 0.383, 14.648], [10.324, 5.344, 13.832], [8.285, 8.758, 16.738], [10.47, 2.646, 14.205], [7.241, 8.065, 15.271], [9.121, 4.638, 10.375], [1.462, 0.936, 18.358], [5.76, 7.43, 14.663], [0.337, 9.456, 21.722], [6.127, 0.809, 17.009], [4.87, 6.584, 16.104], [10.554, 2.937, 19.297], [8.148, 10.066, 18.95], [8.05, 1.163, 22.546], [1.412, 8.116, 21.123], [5.257, 3.358, 13.503], [5.628, 9.407, 18.671], [4.252, 5.423, 12.023], [8.436, 6.998, 14.673], [9.987, 9.897, 14.916], [5.17, 2.962, 18.914], [1.146, 8.196, 12.728], [6.418, 7.326, 16.876], [4.095, 5.521, 14.781], [9.855, 9.699, 16.465], [2.253, 10.072, 17.914], [3.97, 4.5, 13.445], [4.277, 3.599, 17.645], [2.713, 3.832, 18.173], [6.094, 0.894, 20.178], [0.939, 4.246, 16.12], [0.765, 3.98, 14.434], [8.367, 5.575, 19.106], [6.575, 1.191, 12.768], [4.228, 2.691, 22.912], [4.152, 7.656, 20.822]]}, "notes_on_the_results": {"note": "This is one small cell. Its step scatters from cell to cell by 0.6 to 1.2 V, depending on the layer, so only the mean of many is a prediction. A state's shares are as the DFT code divides it among the atoms, and another division would give other shares. In 27 of the 111 cells in the mean, cutting 3 bonds or fewer would part the two films. The other 84 have a mean shift of −0.61 ± 0.08 V."}, "run_times": ["melt and quench of 2 cells with the learned potential PET-MAD, 64 runs (186 atoms): 2,496 to 8,073 s each on 4 vCPUs (AMD EPYC, Intel Xeon).", "r²SCAN relaxation, 127 runs (186 atoms): 136 to 1,476 s each on 16 vCPUs (AMD EPYC, Intel Xeon).", "HSE06 single point, 4 runs (186 atoms): 783 to 1,793 s each on 16 vCPUs (AMD EPYC, Intel Xeon)."]}